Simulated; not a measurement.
{"film": "amorphous In–Ga–Zn oxide (In:Ga:Zn = 1:3:2)", "defect": "one H in an oxygen vacancy", "method": "Plane-wave PAW DFT in VASP 6.6.1, with the potentials In_d, Ga_d_GW, Zn, O and H, at 450 eV, in a periodic amorphous cell of about 72 metal atoms, made self-consistent at the one k-point (¼, ¼, ¼). Each run begins with a rough one in PBEsol, which in a charged cell gives a BRMIX warning, as it starts from neutral atoms. Every run is a single point at a structure that r²SCAN relaxed in our DFT code, in a cell that a learned potential had quenched. A defect's structure is a minimum from a search about one site. It needn't be the lowest there, nor its charge the stable one. The cell has one defect for about 100 O, and a uniform background cancels any charge. Its O are matched to the perfect film's by the least movement, which also names any vacant site, and a distance from the defect is from the nearest of that site and its H. r²SCAN and LAK are meta-GGAs, and HSE06 is a screened hybrid. A hyperfine coupling, as ESR or ENDOR sees it, is between the cell's one unpaired electron and a nucleus, with the atoms at rest, scalar relativity and no spin–orbit coupling. It has an isotropic (Fermi contact) part and a dipolar one, and its principal values include both. The core's polarisation is included for O, and left out for the metals. The nuclear g-factors are 5.586 for ¹H, −0.758 for ¹⁷O, 1.231 for ¹¹⁵In, 1.344 for ⁶⁹Ga and 0.350 for ⁶⁷Zn, from PySCF's table. An atom's spin is that within its own sphere, so the atoms' spins add up to less than one, and H's small sphere holds only about 37% of a neutral H atom's. The spread is the share of the atoms over which the spin lies, by the participation ratio of their spins' sizes. The pattern's standard deviation is that in field of all the ESR lines together, resolved splittings included, from the couplings of all the cell's In, Ga and H, taken as those isotopes, over all directions, at a g of 2 and in a much greater field. It isn't one line's width, and where one nucleus gives most of it, ESR may see separate lines. In, Ga and Zn count as bonded to O within 2.65, 2.35 and 2.5 Å, and to H within 2.45, 2.2 and 2.25, and H to O within 1.3.", "film's_making": "The film is modelled by 8 cubic, periodic and stoichiometric cells of 168 atoms, with no surface and no hydrogen of their own. A learned potential cooled each from a melt, at 10 K/ps from 1,900 to 700 K, at no pressure. r²SCAN relaxed the cells to zero pressure, though a cube keeps a shear stress of about 1 GPa, and aged them: it put a vacancy (neutral, and +2) or a proton at each O, or a hydride beside each metal atom, relaxed, undid that and relaxed again, and kept any form that was over 0.04 eV lower with no O–O or metal–metal bond. A wider search can still find lower ones. A sputtered or ALD film isn't made so, and its structure may differ.", "known_errors": "Such a form is almost never the stable one, and many sites have none. Of about 2,100, 99% lay over the mean of the two neighbouring charges in HSE06, and a neutral H atom by 1.7 to 3.2 eV. In eight small radicals in r²SCAN, each element's largest principal values were on average within 3% of those of PySCF with all electrons. In another, whose spin lies in a p orbital of O, r²SCAN's isotropic part there was 50% too large, and HSE06's 4%. At a Zn with spin in its d shell, the core's term that is left out can exceed the isotropic coupling. In six defects' cells in r²SCAN, four k-points moved the largest isotropic coupling by at most 3%, though in three the gap closed, so a larger cell, which wasn't tried, might not hold the electron so. LAK's and HSE06's values are at r²SCAN's structure, and would differ at their own. No second code has repeated a film.", "lab_check": "Against the largest principal values at ten nuclei, of interstitial Zn in ZnSe, H in CaF₂, muonium in MgO and the radicals ZnH, GaO and InO, HSE06's median miss was 5%, with eight within 30%, which passes our bars of 15% and three quarters. r²SCAN's was 5%, and LAK's 6%. But the only Ga and In among them, in GaO and InO, were 46 and 68% too small in HSE06, 30 and 44% in r²SCAN, and 10 and 12% in LAK. We found no measured coupling of a vacancy, or in a film.", "series": "Hyperfine couplings: single H atoms in oxygen vacancies in amorphous In–Ga–Zn oxide (In:Ga:Zn = 1:3:2)", "cell": {"name": "cell 2, site 142, from a later search", "atoms_with_no_defect": "In12 Ga36 Zn24 O96", "side_Å": 12.81, "film's_density_g/cm³": 5.48}, "charge": "0", "hydrogen_is": "H on metal", "metals_about_the_vacant_site_in_the_perfect_film": "InGa2", "atoms_within_4_Å_of_the_defect_or_described_below,_by_their_numbers_in_this_cell,_xyz_in_Å": "the vacant site: 0.04 -0.16 -0.48; H 167: 0.00 0.00 0.00; Ga 22: 1.67 0.30 0.01; Ga 42: -1.08 -0.85 1.06; In 11: -0.41 -0.26 -2.82; O 155: 2.19 -0.90 -1.29; O 75: -2.34 -1.22 -0.20; O 81: 1.88 0.37 1.80; O 98: -1.32 0.55 2.22; O 105: 0.35 3.02 -0.01; O 79: -0.60 -2.35 1.91; O 136: 0.75 1.48 -3.02; In 8: -1.18 2.60 1.41; O 109: -2.28 0.83 -2.48; O 143: 2.72 1.62 -0.75; Zn 67: -1.78 -2.64 -1.67; O 90: 1.96 -2.95 0.71; Zn 56: 0.42 0.79 3.51; In 1: -3.51 0.52 -0.73; O 141: -0.33 -3.78 -0.80; O 159: -2.97 2.17 0.54; Ga 12: 3.03 -2.45 -0.75; Ga 16: 0.29 -3.69 1.00; Zn 70: 1.90 3.00 1.44; Zn 68: 1.94 2.74 -2.09; O 139: 0.47 2.59 2.83; O 128: -1.83 -1.79 -3.53; In 4: -3.47 -0.38 -3.95; Ga 20: 0.49 1.82 -4.80", "electrons": "one more than O²⁻, OH⁻, H⁻ and H₂ need", "spin's_spread": {"r²SCAN": 0.027, "LAK": 0.027, "HSE06": 0.023}, "atom_with_the_most_spin_in_its_sphere": {"r²SCAN": "In 11", "LAK": "In 11", "HSE06": "In 11"}, "nuclei,_which_are_any_H_and_the_atoms_with_the_most_spin_or_contact_density": [{"nucleus": "¹H of atom 167", "neighbours_(and_how_many_O_each_metal_has)": "Ga at 1.69 Å (3 O), Ga at 1.73 Å (3 O); nearest O at 2.63 and 2.64 Å", "spin_in_s,_p_and_d": {"r²SCAN": "0.004 0.001 0.000", "LAK": "0.005 0.001 0.000", "HSE06": "0.004 0.001 0.000"}, "isotropic_coupling_MHz": {"r²SCAN": 18.0, "LAK": 19.2, "HSE06": 14.6}, "principal_values_MHz": {"r²SCAN": [14.4, 15.2, 24.5], "LAK": [15.4, 16.3, 25.9], "HSE06": [10.7, 11.4, 21.9]}}, {"nucleus": "¹¹⁵In of atom 11", "neighbours": "O at 2.10, 2.19, 2.20 and 2.51 Å; nearest metal Zn at 2.97 Å", "from_the_defect_Å": 2.39, "in_the_perfect_film": "O at 2.09, 2.12, 2.21, 2.21 and 2.23 Å; nearest metal Zn at 3.08 Å", "moved_from_there_Å": 0.22, "spin_in_s,_p_and_d": {"r²SCAN": "0.198 0.076 0.005", "LAK": "0.212 0.080 0.001", "HSE06": "0.233 0.073 0.009"}, "isotropic_coupling_MHz": {"r²SCAN": 6440, "LAK": 6766, "HSE06": 6759}, "principal_values_MHz": {"r²SCAN": [6361, 6367, 6591], "LAK": [6675, 6686, 6937], "HSE06": [6674, 6684, 6919]}}, {"nucleus": "¹⁷O of atom 128", "neighbours_(and_how_many_O_each_metal_has)": "Ga at 2.01 Å (5 O), Zn at 2.04 Å (4 O), In at 2.20 Å (4 O), In at 2.20 Å (5 O)", "from_the_defect_Å": 3.93, "in_the_perfect_film": "Ga at 2.00 Å (4 O), Zn at 2.03 Å (4 O), In at 2.21 Å (5 O), In at 2.24 Å (5 O)", "moved_from_there_Å": 0.14, "spin_in_s,_p_and_d": {"r²SCAN": "0.014 0.099 0.000", "LAK": "0.013 0.103 0.000", "HSE06": "0.015 0.099 0.000"}, "isotropic_coupling_MHz": {"r²SCAN": -126, "LAK": -125, "HSE06": -127}, "principal_values_MHz": {"r²SCAN": [-106, -106, -165], "LAK": [-106, -106, -161], "HSE06": [-107, -107, -168]}}, {"nucleus": "¹⁷O of atom 136", "neighbours_(and_how_many_O_each_metal_has)": "Ga at 1.83 Å (4 O), Zn at 1.97 Å (4 O), In at 2.10 Å (4 O)", "from_the_defect_Å": 3.11, "in_the_perfect_film": "Ga at 1.82 Å (4 O), Zn at 1.97 Å (4 O), In at 2.09 Å (5 O)", "moved_from_there_Å": 0.01, "spin_in_s,_p_and_d": {"r²SCAN": "0.008 0.061 0.000", "LAK": "0.008 0.063 0.000", "HSE06": "0.008 0.062 0.000"}, "isotropic_coupling_MHz": {"r²SCAN": -69.3, "LAK": -70.8, "HSE06": -72.2}, "principal_values_MHz": {"r²SCAN": [-57.0, -57.1, -93.8], "LAK": [-59.0, -59.2, -94.2], "HSE06": [-59.4, -59.6, -97.5]}}, {"nucleus": "⁶⁷Zn of atom 67", "neighbours": "O at 1.93, 2.04, 2.04 and 2.13 Å; nearest metal In at 2.97 Å", "from_the_defect_Å": 3.3, "in_the_perfect_film": "O at 1.89, 2.03, 2.04 and 2.08 Å; nearest metal Ga at 3.02 Å", "moved_from_there_Å": 0.14, "spin_in_s,_p_and_d": {"r²SCAN": "0.007 0.003 0.004", "LAK": "0.005 0.001 0.004", "HSE06": "0.006 0.003 0.003"}, "isotropic_coupling_MHz": {"r²SCAN": 30.7, "LAK": 22.7, "HSE06": 27.5}, "principal_values_MHz": {"r²SCAN": [29.1, 29.6, 33.3], "LAK": [21.0, 21.6, 25.6], "HSE06": [26.0, 26.5, 30.1]}}, {"nucleus": "¹¹⁵In of atom 4", "neighbours": "O at 2.09, 2.09, 2.15, 2.20 and 2.24 Å; nearest metal In at 3.26 Å", "from_the_defect_Å": 4.94, "in_the_perfect_film": "O at 2.08, 2.13, 2.16, 2.22 and 2.24 Å; nearest metal Zn at 3.27 Å", "moved_from_there_Å": 0.05, "spin_in_s,_p_and_d": {"r²SCAN": "0.004 0.000 0.001", "LAK": "0.004 0.000 0.001", "HSE06": "0.004 0.000 0.001"}, "isotropic_coupling_MHz": {"r²SCAN": 134, "LAK": 103, "HSE06": 111}, "principal_values_MHz": {"r²SCAN": [132, 133, 138], "LAK": [100, 101, 106], "HSE06": [109, 109, 114]}}, {"nucleus": "⁶⁹Ga of atom 20", "neighbours": "O at 1.82, 1.83, 1.85 and 1.89 Å; nearest metal In at 3.01 Å", "from_the_defect_Å": 4.78, "in_the_perfect_film": "O at 1.82, 1.84, 1.84 and 1.85 Å; nearest metal Ga at 3.04 Å", "moved_from_there_Å": 0.13, "spin_in_s,_p_and_d": {"r²SCAN": "0.002 0.000 0.002", "LAK": "0.002 0.000 0.002", "HSE06": "0.002 0.000 0.002"}, "isotropic_coupling_MHz": {"r²SCAN": 40.6, "LAK": 33.8, "HSE06": 33.9}, "principal_values_MHz": {"r²SCAN": [38.9, 40.3, 42.6], "LAK": [32.0, 33.2, 36.1], "HSE06": [32.2, 33.6, 35.8]}}], "ESR_pattern's_standard_deviation_mT": {"whole": {"r²SCAN": 661.0, "LAK": 694.5, "HSE06": 693.7}, "without_the_nucleus_that_adds_most": {"r²SCAN": 14.3, "LAK": 10.9, "HSE06": 11.7}}, "run_times": ["r²SCAN single point with spin, and hyperfine couplings, in VASP (168 atoms): 2,810 s on 16 vCPUs (AMD EPYC).", "LAK single point with spin, and hyperfine couplings, in VASP (168 atoms): 2,278 s on 16 vCPUs (AMD EPYC).", "HSE06 single point with spin, and hyperfine couplings, in VASP (168 atoms): 2,950 s on 32 vCPUs (Intel Xeon)."]}